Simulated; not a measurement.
{"material": "amorphous Al₀.₈La₀.₂O₀.₉₁N₀.₃₉ on InP", "family": "amorphous insulators on silicon, germanium and other cubic channels", "design": {"channel": "InP", "host": "Al", "guest": "La", "share": 0.2, "nitrogen": 0.3}, "what": "one cell of amorphous Al₀.₈La₀.₂O₀.₉₁N₀.₃₉", "formula": "Al40La10N20O45", "method": "Quenched from the melt with the learned potential PET-MAD, which also gave the vibrations, and relaxed with its cell in r²SCAN (our DFT code). The gap with vibrations is from one snapshot, so its difference from the gap at rest is noisy. A gap is at Γ. It passes over one filled level for every 20 anions, and up to as many empty ones that are spread over fewer than ten atoms. Our DFT code is version 0.2.0, and VASP is version 6.6.1, in our patched build r10. PET-MAD gives forces in two ways, as the gradient of its energy and by a quicker direct prediction, which needn't agree with it. This cell was quenched with the gradient, and the glasses in the method's own check against measurements with the direct forces. The optical permittivity is from r²SCAN in VASP.", "check_against_measurements": {"summary": "This method failed its check, against internal photoemission from one group on 12 channels and photoemission from seven groups on silicon. Between channels, a change in the insulator's conduction edge over the channel's valence edge was 0.68 eV off (root mean square), where 0.5 was allowed and predicting no change gives 0.70. A change of insulator was 0.69 eV off for electrons, against 0.64, and 0.87 for holes, against 0.92. Without silica, both were about twice as far off as predicting no change. Against internal photoemission, the conduction edges of insulators other than silica lay 0.5 eV too low on silicon, on average, and 0.5 eV too high on germanium. Barriers for holes were 0.7 eV too high on average, and Al₂O₃'s and HfO₂'s on silicon 0.9 to 2.3 eV too high. Nine of the alloy channels weren't compared, SiGe among them. The channel's gap, which the barrier for electrons subtracts, is unchecked, as are the density, the permittivity and the bonds.", "properties": {}}, "caveats": ["By our own rule, a cell is partly crystallised if its cations' strongest Bragg peak is over half a perfect crystal's. Glassy ones have 0.15 to 0.4 of it, and some lie between.", "The hybrid's gaps of these glasses can miss those of real films by about 2 eV either way. Silica's is 9.9 eV against a measured 8.9 (Afanas'ev and Stesmans, 2000)."], "quench_ps": 13.8, "partly_crystallised": false, "density_g_cm3": 3.868, "optical_permittivity_zz": 3.538, "gap_ev": {"r2scan": 3.352, "hse06": 4.203, "dielectric_dependent_pbe0": 5.202, "dielectric_dependent_pbe0_with_vibrations": 5.007}, "cations": {"Al": {"anions_around": 4.125, "median_bond_angstrom": 1.829}, "La": {"anions_around": 6.5, "median_bond_angstrom": 2.531}}, "largest_force_left_ev_angstrom": 0.019, "structure_from_learned_potential": {"lattice_angstrom": [[11.438, 0.0, 0.0], [0.0, 11.438, 0.0], [0.0, 0.0, 11.438]], "sites_fractional": [["N", 0.7669, 0.1585, 0.7147], ["Al", 0.2287, 0.5018, 0.6918], ["N", 0.5399, 0.2773, 0.1004], ["N", 0.2379, 0.6492, 0.1716], ["Al", 0.0623, 0.3213, 0.7968], ["O", 0.7466, 0.6505, 0.8875], ["Al", 0.2633, 0.7051, 0.3284], ["La", 0.1362, 0.8536, 0.6271], ["Al", 0.8479, 0.7676, 0.5211], ["La", 0.9965, 0.1811, 0.0431], ["O", 0.5559, 0.0085, 0.6666], ["Al", 0.8542, 0.4345, 0.1815], ["O", 0.163, 0.0682, 0.0306], ["Al", 0.8624, 0.7134, 0.7975], ["O", 0.176, 0.3956, 0.0803], ["La", 0.5492, 0.619, 0.4422], ["Al", 0.1193, 0.3158, 0.5549], ["Al", 0.605, 0.1454, 0.7139], ["N", 0.9934, 0.3345, 0.6517], ["Al", 0.6801, 0.6417, 0.1928], ["N", 0.8804, 0.7643, 0.3496], ["N", 0.2443, 0.0133, 0.5287], ["La", 0.5171, 0.8966, 0.2026], ["O", 0.9573, 0.3462, 0.9039], ["O", 0.7626, 0.7394, 0.1024], ["Al", 0.5803, 0.9172, 0.5457], ["O", 0.242, 0.2453, 0.6308], ["N", 0.9765, 0.2923, 0.2158], ["Al", 0.0739, 0.6456, 0.1335], ["N", 0.8553, 0.1775, 0.4666], ["O", 0.7767, 0.7361, 0.6659], ["Al", 0.9012, 0.5887, 0.3594], ["N", 0.5295, 0.2909, 0.6762], ["O", 0.0589, 0.9773, 0.344], ["O", 0.0071, 0.7748, 0.7859], ["O", 0.3513, 0.5992, 0.4023], ["O", 0.1307, 0.2063, 0.8631], ["Al", 0.1072, 0.6766, 0.8481], ["Al", 0.8788, 0.8051, 0.1834], ["N", 0.7552, 0.5455, 0.2942], ["La", 0.7421, 0.2884, 0.8844], ["Al", 0.7385, 0.4074, 0.3735], ["Al", 0.3838, 0.3146, 0.6075], ["N", 0.9925, 0.5365, 0.2235], ["Al", 0.2594, 0.4051, 0.9471], ["Al", 0.2139, 0.0942, 0.6708], ["Al", 0.6264, 0.413, 0.6179], ["O", 0.2212, 0.4169, 0.2899], ["O", 0.5938, 0.5725, 0.0858], ["O", 0.2306, 0.7372, 0.913], ["N", 0.9311, 0.6052, 0.5301], ["Al", 0.6849, 0.5345, 0.9652], ["O", 0.6357, 0.9194, 0.0206], ["O", 0.1621, 0.6405, 0.6909], ["Al", 0.0367, 0.819, 0.3442], ["Al", 0.7019, 0.7938, 0.9478], ["O", 0.8491, 0.9541, 0.1639], ["O", 0.1662, 0.4415, 0.8216], ["O", 0.6185, 0.4136, 0.4638], ["O", 0.4997, 0.9699, 0.4229], ["Al", 0.9326, 0.4979, 0.9335], ["Al", 0.0922, 0.609, 0.529], ["O", 0.9201, 0.5545, 0.783], ["Al", 0.3476, 0.972, 0.4137], ["Al", 0.9466, 0.2684, 0.3728], ["N", 0.5807, 0.4306, 0.9021], ["N", 0.8113, 0.4627, 0.0302], ["N", 0.1406, 0.7285, 0.432], ["O", 0.567, 0.1387, 0.8676], ["La", 0.8235, 0.0083, 0.3709], ["O", 0.818, 0.8569, 0.8702], ["La", 0.8748, 0.9808, 0.7182], ["O", 0.3804, 0.3472, 0.4581], ["Al", 0.6231, 0.7048, 0.7018], ["Al", 0.2845, 0.4626, 0.4217], ["N", 0.7837, 0.1615, 0.0375], ["La", 0.2107, 0.9135, 0.1309], ["La", 0.4185, 0.2545, 0.2724], ["O", 0.0962, 0.2258, 0.4302], ["O", 0.5864, 0.7313, 0.2776], ["Al", 0.4751, 0.1969, 0.9792], ["O", 0.3972, 0.8139, 0.0561], ["Al", 0.7372, 0.0188, 0.0843], ["Al", 0.464, 0.3748, 0.8121], ["O", 0.4287, 0.4434, 0.2104], ["Al", 0.5001, 0.4448, 0.0591], ["N", 0.3577, 0.5209, 0.0035], ["Al", 0.8489, 0.2493, 0.6095], ["O", 0.5826, 0.7781, 0.8334], ["O", 0.2961, 0.046, 0.7925], ["N", 0.0397, 0.7965, 0.1731], ["O", 0.0409, 0.6049, 0.9767], ["Al", 0.6807, 0.2196, 0.1506], ["O", 0.8893, 0.4077, 0.4176], ["O", 0.2879, 0.0828, 0.3107], ["Al", 0.0867, 0.4049, 0.2115], ["O", 0.5413, 0.7728, 0.585], ["O", 0.9544, 0.8754, 0.5535], ["O", 0.5986, 0.5612, 0.6478], ["N", 0.176, 0.4674, 0.5391], ["Al", 0.2587, 0.1351, 0.9191], ["O", 0.3698, 0.4459, 0.7004], ["N", 0.3578, 0.2832, 0.9056], ["Al", 0.323, 0.6797, 0.0233], ["O", 0.7289, 0.8954, 0.5078], ["O", 0.6496, 0.0743, 0.212], ["Al", 0.9045, 0.4831, 0.64], ["O", 0.3276, 0.8478, 0.3159], ["O", 0.7419, 0.3191, 0.2485], ["O", 0.7759, 0.3924, 0.6468], ["Al", 0.1563, 0.0812, 0.4057], ["O", 0.3894, 0.0725, 0.0159], ["La", 0.4641, 0.9387, 0.8651], ["Al", 0.2922, 0.4957, 0.1589], ["O", 0.0703, 0.0386, 0.6936]]}, "structure_after_r2scan": {"lattice_angstrom": [[11.759, -0.255, -0.145], [-0.255, 11.368, 0.119], [-0.145, 0.119, 11.146]], "sites_fractional": [["N", 0.7498, 0.1627, 0.7128], ["Al", 0.2316, 0.5062, 0.7025], ["N", 0.5388, 0.2696, 0.1199], ["N", 0.238, 0.6465, 0.1698], ["Al", 0.0543, 0.3227, 0.8033], ["O", 0.7407, 0.6484, 0.8791], ["Al", 0.261, 0.7143, 0.3255], ["La", 0.1219, 0.8607, 0.6209], ["Al", 0.8675, 0.7425, 0.5123], ["La", 0.9929, 0.1596, 0.0487], ["O", 0.5336, 0.0108, 0.6692], ["Al", 0.8693, 0.4083, 0.171], ["O", 0.1751, 0.0767, 0.0399], ["Al", 0.8598, 0.7115, 0.7912], ["O", 0.1783, 0.3909, 0.0853], ["La", 0.5462, 0.6108, 0.4247], ["Al", 0.1146, 0.3178, 0.5619], ["Al", 0.591, 0.1469, 0.7181], ["N", 0.9863, 0.3356, 0.6528], ["Al", 0.6891, 0.6538, 0.2009], ["N", 0.8901, 0.7636, 0.3392], ["N", 0.2444, 0.0161, 0.5301], ["La", 0.5125, 0.9088, 0.198], ["O", 0.9561, 0.3435, 0.9127], ["O", 0.7715, 0.7389, 0.0948], ["Al", 0.5716, 0.9293, 0.5432], ["O", 0.2371, 0.2487, 0.6362], ["N", 0.9766, 0.2848, 0.2128], ["Al", 0.0768, 0.6419, 0.1327], ["N", 0.8573, 0.1707, 0.4692], ["O", 0.779, 0.7257, 0.6474], ["Al", 0.9035, 0.5791, 0.353], ["N", 0.5199, 0.293, 0.6826], ["O", 0.0634, 0.9838, 0.3426], ["O", 0.0046, 0.7697, 0.7853], ["O", 0.347, 0.6131, 0.4047], ["O", 0.1172, 0.2024, 0.8639], ["Al", 0.1064, 0.6792, 0.8483], ["Al", 0.8906, 0.8085, 0.1688], ["N", 0.7443, 0.5616, 0.3237], ["La", 0.7386, 0.2922, 0.8839], ["Al", 0.7385, 0.4084, 0.3706], ["Al", 0.3755, 0.3231, 0.6209], ["N", 0.9916, 0.5275, 0.2204], ["Al", 0.2613, 0.3976, 0.9542], ["Al", 0.2101, 0.0938, 0.6696], ["Al", 0.6214, 0.4048, 0.608], ["O", 0.2158, 0.4258, 0.2983], ["O", 0.6039, 0.5688, 0.0989], ["O", 0.2277, 0.7417, 0.9197], ["N", 0.9442, 0.6002, 0.5266], ["Al", 0.6867, 0.5344, 0.9737], ["O", 0.643, 0.9153, 0.0126], ["O", 0.1645, 0.6429, 0.6976], ["Al", 0.0445, 0.8248, 0.3328], ["Al", 0.703, 0.7938, 0.9354], ["O", 0.8667, 0.96, 0.144], ["O", 0.1664, 0.436, 0.8278], ["O", 0.6135, 0.3791, 0.4499], ["O", 0.4902, 0.986, 0.4181], ["Al", 0.9321, 0.4954, 0.9335], ["Al", 0.0998, 0.6106, 0.5299], ["O", 0.9114, 0.5512, 0.7818], ["Al", 0.3415, 0.9838, 0.4094], ["Al", 0.946, 0.2652, 0.3751], ["N", 0.5791, 0.4267, 0.9171], ["N", 0.8128, 0.4623, 0.0283], ["N", 0.1416, 0.7336, 0.4282], ["O", 0.556, 0.1399, 0.8759], ["La", 0.829, 0.9987, 0.3719], ["O", 0.8191, 0.8558, 0.8555], ["La", 0.856, 0.9861, 0.6947], ["O", 0.3817, 0.3723, 0.4733], ["Al", 0.6264, 0.7025, 0.6852], ["Al", 0.2815, 0.4737, 0.4293], ["N", 0.7822, 0.1664, 0.038], ["La", 0.2226, 0.9006, 0.0967], ["La", 0.452, 0.2589, 0.3138], ["O", 0.0931, 0.2308, 0.4329], ["O", 0.5958, 0.7465, 0.2739], ["Al", 0.4697, 0.1836, 0.9982], ["O", 0.4095, 0.8006, 0.0468], ["Al", 0.7424, 0.0162, 0.0804], ["Al", 0.4641, 0.3708, 0.8255], ["O", 0.4301, 0.4446, 0.2249], ["Al", 0.5031, 0.4429, 0.0733], ["N", 0.3614, 0.5153, 0.0096], ["Al", 0.8384, 0.2504, 0.6064], ["O", 0.5871, 0.7802, 0.8159], ["O", 0.2852, 0.0448, 0.8008], ["N", 0.0466, 0.7957, 0.1622], ["O", 0.0438, 0.5997, 0.975], ["Al", 0.6814, 0.2141, 0.153], ["O", 0.8888, 0.4057, 0.4077], ["O", 0.2929, 0.1103, 0.3211], ["Al", 0.0893, 0.4, 0.2129], ["O", 0.5492, 0.774, 0.5649], ["O", 0.9421, 0.875, 0.5445], ["O", 0.5973, 0.5549, 0.631], ["N", 0.1769, 0.471, 0.5475], ["Al", 0.2454, 0.1428, 0.9138], ["O", 0.3668, 0.4481, 0.7195], ["N", 0.3544, 0.2727, 0.9201], ["Al", 0.325, 0.6713, 0.023], ["O", 0.718, 0.9442, 0.5255], ["O", 0.6666, 0.0631, 0.2146], ["Al", 0.9045, 0.4808, 0.638], ["O", 0.3188, 0.8629, 0.3028], ["O", 0.7482, 0.3236, 0.2419], ["O", 0.7718, 0.3948, 0.6315], ["Al", 0.1596, 0.0923, 0.4037], ["O", 0.4118, 0.0427, 0.0418], ["La", 0.4649, 0.9322, 0.8657], ["Al", 0.2944, 0.4911, 0.1677], ["O", 0.0659, 0.0426, 0.6806]]}, "run_times": ["r²SCAN and HSE06 on the channel's crystal in our DFT code (8 atoms): 28 s on 16 vCPUs (AMD EPYC).", "melt and quench of the insulator on the channel with PET-MAD, 10 runs (269 atoms): 971 to 1,706 s each on 16 vCPUs (AMD EPYC).", "r²SCAN relaxation of the stack in our DFT code, 10 runs (269 atoms): 377 to 1,032 s each on 16 vCPUs (AMD EPYC, Intel Xeon).", "melt, quench and vibrations of the glass with PET-MAD, on its energy's gradient, 6 runs (115 atoms): 3,341 to 3,827 s each on 4 vCPUs (AMD EPYC).", "r²SCAN relaxation of the glass in our DFT code, 6 runs (115 atoms): 119 to 414 s each on 16 vCPUs (Intel Xeon).", "levels of the glass in our DFT code, once with HSE06 and twice with dielectric-dependent PBE0, 6 runs (115 atoms): 262 to 504 s each on 16 vCPUs (AMD EPYC, Intel Xeon)."]}